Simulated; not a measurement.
{"formula": "NdEr3S6", "space_group": "P2_1/m", "property": "point defect", "of": {"defect": "N on S's site", "site": ["S", "2e", 0.3944, 0.25, 0.5584]}, "method": {"name": "r²SCAN supercell at one k-point, searched from several starting structures in PBEsol, corrected for its size, and set against HSE06's band edges", "program": "VASP 6.6.1, with our DFT code for the band edges and the permittivity, and pydefect 0.10.1 for the correction", "known_error": "Twenty-four acceptors' levels were 0.26 eV from measured ones on average, and mostly too deep, and localised holes were up to 0.8 eV too deep; formation energies were 0.5 eV off for Schottky and Frenkel pairs, nearly all in halides, and a like calculation of neutral oxygen vacancies was 0.8 eV off."}, "notes": ["N₂ is taken as no richer than at 1000 K and 1 bar, and all else is at 0 K.", "Only the nearest neighbours are listed, so longer bonds may be left out.", "The remaining notes are on the crystal's structure and ground state.", "Nd and Er are calculated as trivalent, with their 4f electrons held in the core, so those moments and levels are left out. Their PAW files are pslibrary's, regenerated with an added f projector that was set by agreement with VASP.", "The gap in r²SCAN is typically 20 to 30% too narrow, by our tests."], "values": {"host_band_gap_eV": 1.8, "stable_charges": [0, -1], "further_charges_may_be_stable": true, "transition_levels": [{"charges": "0/-1", "above_valence_band_eV": 0.21, "below_conduction_band_eV": 1.59, "kind": "hole localised at the defect"}], "formation_energy_with_fermi_level_at_valence_band_top_eV": {"+1": 2.89, "0": 2.14, "-1": 2.35}, "formation_energy_with_fermi_level_in_mid_gap_eV": 1.45, "growth_for_these_energies": {"favours_the_defect": "most", "chemical_potentials_from_elements_at_0_K_eV": {"N": -1.03, "S": -1.93}, "in_equilibrium_with": ["N₂ gas at 1000 K and 1 bar", "solid Nd₁₀Er₉S₂₇ (structure by analogy)", "solid Er₄N₂S₃ (structure by analogy)"]}, "unpaired_electrons": {"0": 1, "-1": 0}, "capture_of_a_carrier": {"charge_before": 0, "captures": "electron", "zero_phonon_line_eV": 1.59, "relaxation_energy_eV": 0.68, "mean_phonon_energy_meV": 26, "huang_rhys_factor": 25.6, "classical_barrier_to_nonradiative_capture_eV": 0.31, "emission_peak_if_radiative_eV": 0.92, "emission_width_at_300_K_eV": 0.46}}, "structure": {"cell": {"a": 10.992, "b": 3.952, "c": 11.262, "beta": 108.85}, "sites": [["Nd", "2e", 0.0492, 0.25, 0.1952], ["Er", "2e", 0.1614, 0.25, 0.5868], ["Er", "2e", 0.4412, 0.25, 0.3328], ["Er", "2e", 0.6801, 0.25, 0.0019], ["S", "2e", 0.1186, 0.25, 0.9635], ["S", "2e", 0.3944, 0.25, 0.5584], ["S", "2e", 0.4777, 0.25, 0.1117], ["S", "2e", 0.7343, 0.25, 0.7719], ["S", "2e", 0.8027, 0.25, 0.2513], ["S", "2e", 0.9182, 0.25, 0.5932]], "relaxed_in": "r²SCAN", "starting_structure": "a calculated one from the Materials Project"}, "ground_state": {"method": "r²SCAN", "program": "our DFT code", "energy_above_hull_meV_per_atom": 0, "magnetic_order_without_4f_moments": "none"}, "notes_on_the_results": {"notes": ["Charges from +1 to −1 were calculated, in a supercell of 60 atoms whose images lie 11.0 Å apart. There, at one mean-value k-point, away from Γ, VASP relaxed twelve defect structures with PBEsol, and then, with r²SCAN, the best at each charge that the defect held. A relaxation stops, often at its first step in the second functional, once it is predicted to gain under 4 meV more in the first or 8 meV in the second, and that gain is counted. One that runs out of steps may have up to 50 meV left. The size correction (after Kumagai and Oba) uses a static permittivity of 14.3 to 16.9 by axis. Of three sites it is on the one that is lowest at a charge of −1, by 0.09 and 0.17 eV in PBEsol. Its other charges were started only there, and on another site its levels may differ. Of the six sites that S has, only three were calculated.", "Aligned by the mean electrostatic potential, HSE06's valence-band top lies 0.36 eV below r²SCAN's, and its conduction-band bottom 0.11 eV above r²SCAN's, whose gap is 1.33 eV with the supercell's settings. The 4f electrons of Nd and Er are held in the core, so any band edge, level or trapping that they would bring is left out. Unless it is said below, a deep level stays put while those edges move, so its depth changes by that edge's shift.", "At the level (0/−1) the hole is localised on a pair of S that were 3.40 Å apart. Its energy is taken from the orbital that it empties, in the distorted cell with that orbital filled, since r²SCAN would spread it out, and moves with the valence-band top from r²SCAN to HSE06. It isn't known whether the defect can turn positive, since no starting structure put a second hole into the first one's distortion.", "At a charge of −1, it has 4 Er at 2.27 to 2.34 Å, where S had 4 Er at 2.68 to 2.75 Å. At a charge of 0 the defect has the localised hole. It is shared by two S, which close from 3.40 to 2.96 Å and hold 36% and 25% of its orbital.", "At a charge of +1 it or the atoms near it can rearrange, but the best such structure that was found misses being stable by 0.75 eV where it comes nearest: it has 1 S at 1.81 Å and 3 Er at 2.29 to 2.44 Å, where S had 4 Er at 2.68 to 2.75 Å (of which 1 Er is now 4.29 Å away), and lies 1.5 Å off the site.", "At a charge of 0 the defect can capture an electron from the conduction-band bottom, which frees 1.59 eV. The atoms then move, by 3.9 amu^½ Å in mass-weighted distance, and give 0.68 eV to phonons, so the emission peaks at 0.92 eV. Of that relaxation, 0.16 eV is the correction for the cell's size, mostly for the ions' polarisation beyond it. The motion and its forces are only those within the cell. By the forces that set off that motion, the phonons' mean energy is 26 meV, and so the Huang–Rhys factor is 26. That makes the band 0.31 eV wide at half its height in the cold, and 0.46 eV at 300 K. The two states' parabolas cross 0.31 eV up, which is the classical barrier to capture without light. Any error in HSE06's gap passes into these energies. Stiff modes rule the phonons' mean energy, so the Huang–Rhys factor is a lower bound. In our tests in GaN, this method's emission peaks were 0.15 to 0.9 eV too low."]}, "run_times": {"this_property": ["Our DFT code, r²SCAN single point (20 atoms, 24 k-points): 19 s on 4 vCPUs (Intel Xeon).", "Our DFT code, HSE06 single point (20 atoms, 48 k-points): 1.9 min on 32 vCPUs (AMD EPYC).", "Our DFT code, r²SCAN single point with band energies (20 atoms, 48 k-points, bands at 4 k-points): 24 s on 4 vCPUs (Intel Xeon).", "Our DFT code, r²SCAN DFPT Γ-point phonons, permittivity and Born charges with their ground state (20 atoms, 48 k-points, 336-point k-mesh for the field's response in a reduced basis): 34 min on 16 vCPUs (Intel Xeon).", "pydefect, finite-size charge corrections, 19 runs: 2 to 3 s each on 4 vCPUs (AMD EPYC), summing to 43 s.", "Its runs, timed or not, include those on the perfect crystal, and any on an element, but not those behind its hull of competing phases."]}}